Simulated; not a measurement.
{"formula": "BiGaO3", "space_group": "Cm", "property": "electronic permittivity and Born charges", "method": {"name": "HSE06 perturbation theory, with the ions held, on the structure from r²SCAN", "program": "dft", "known_error": "In our tests of HSE06 on 19 crystals without moments, the electronic permittivity was typically 2% from the measured one, and at worst 35% too low."}, "notes": ["The indices and the reflectance, at normal incidence, hold well below the gap and above the vibrations, and the polarisability is by Clausius and Mossotti's relation. A single permittivity is a mean over directions, and the single index and the reflectance follow from the mean electronic permittivity. The principal indices are listed lowest first, and the birefringence is their spread.", "Tensors have x along a and y in the plane of a and b, and a Born tensor is that of the atom at its site's listed position, with a row for each direction of the field. An element's sites are numbered in the structure's order.", "The structure's stability wasn't tested in HSE06.", "The values leave out spin–orbit coupling.", "The remaining notes are on the crystal's structure and ground state.", "With spin–orbit coupling a gap in r²SCAN is usually too narrow, so it needn't be nearer the real one than the gap without."], "caution": "The crystal's structure or ground state is in some doubt; see the notes after the results.", "structure": {"cell": {"a": 5.256, "b": 5.232, "c": 4.744, "beta": 92.81}, "sites": [["Bi", "2a", 0, 0, 0], ["Ga", "2a", 0.4519, 0, 0.5629], ["O", "2a", 0.4249, 0, 0.178], ["O", "4b", 0.1993, 0.247, 0.6998]], "relaxed_in": "r²SCAN", "starting_structure": "a calculated one from the Open Quantum Materials Database"}, "values": {"electronic_permittivity": 4.83, "refractive_index": 2.2, "principal_refractive_indices": [2.065, 2.257, 2.263], "birefringence": 0.197, "reflectance_below_the_gap": 0.14, "electronic_polarisability_Å3_per_formula_unit": 8.72, "electronic_permittivity_tensor": [[5.08, 0, 0.19], [0, 5.1, 0], [0.19, 0, 4.31]], "born_charges_e": [{"site": "Bi", "mean": 4.43, "tensor": [[5.18, 0, 0.34], [0, 4.94, 0], [0.4, 0, 3.15]]}, {"site": "Ga", "mean": 3.24, "tensor": [[3.08, 0, 0.19], [0, 3.09, 0], [0.03, 0, 3.55]]}, {"site": "O1", "mean": -2.62, "tensor": [[-2.79, 0, -0.36], [0, -2.55, 0], [-0.48, 0, -2.51]]}, {"site": "O2", "mean": -2.52, "tensor": [[-2.73, -0.18, -0.08], [-0.2, -2.74, 0.28], [0.03, 0.09, -2.1]]}]}, "ground_state": {"method": "r²SCAN", "program": "dft", "energy_above_hull_meV_per_atom": 28, "magnetic_order": "none"}, "notes_on_the_results": {"notes": ["The remaining notes are on the crystal's structure and ground state.", "The crystal's relaxation moved far from the starting structure.", "Another structure of this formula, a measured one (COD 4002370) in space group Pcca, lies 13 meV per atom below the crystal.", "Without spin–orbit coupling, a wide gap in r²SCAN of an oxide of Bi is typically within about 10% of the measured edge of absorption."]}, "run_times": {"this_property": ["HSE06 single point (5 atoms, 36 k-points): 4 s on 16 vCPUs (AMD EPYC).", "HSE06 DFPT permittivity and Born charges with their ground state (5 atoms, 36 k-points, further k-points of its own for the field's response): 24 s on 16 vCPUs (AMD EPYC).", "Together these used 7.5 vCPU-minutes."]}}